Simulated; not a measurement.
{"title": "A matched pair for the selective deposition of Ru: Ru(tmm)(CO)₃, with APTES as the inhibitor, on TiN(100) and on Si₃N₄", "precursor": "Ru(tmm)(CO)₃ [tricarbonyl(trimethylenemethane)ruthenium]", "inhibitor": "APTES [(3-aminopropyl)triethoxysilane]", "series": ["Selective deposition: Ru(tmm)(CO)₃ [tricarbonyl(trimethylenemethane)ruthenium], after each inhibitor, on two surfaces. The first is bare TiN(100), and the second is amorphous Si₃N₄ with 4.3 NH₂ and 4.3 NH per nm²"], "method": "Plane-wave PAW DFT, on periodic slabs. Learned potentials quenched any glass and proposed the poses and paths, and r²SCAN+rVV10 refined the lowest, so it gives the structures, bond lengths and charges. The other functionals' energies are single points on those structures, with hybrids only where the slab has a gap. A lower pose or path may exist, and only a few sorts of first reaction were searched. On a layer those were up to three sorts at what is left of the surface, and one attack on the inhibitor.", "known_errors": "Such calculations failed our test of whether they predict a measured selectivity. A kinetic rule, which we fixed beforehand, turned their energies into a call of growth on one surface, on the other, or with no selectivity. It was right for 22 of 50 published cases (44%), where always saying “no selectivity” is right for 25. Of the 25 selective cases it got 6 and had 3 backwards, and it called 9 of the other 25 selective. Where all the functionals agreed it was right for 19 of 38. On 24 further cases it got 11, as does that same guess. This tests the slabs, the energies and that rule together, and says nothing of any one energy's accuracy. The simpler comparisons of rates that are given here weren't tested themselves, and neither they nor the methods' agreement should be read as a forecast of whether or where a film grows. Each surface is one small, ideal patch, which is taken to stay as it is. A rate is that of the most reactive site that was found, however scarce, so a face with few such sites can seem as reactive as one with many. Steps, grain boundaries, dirt, later reactions, the precursor's decomposition in the gas and the growth of nuclei are left out, so a ratio of first steps' rates isn't a film's selectivity. This method's transition states missed our check against measurements: r²SCAN+rVV10 put 18 of 19, mostly of small molecules on silicon and metals, lower against the gas than experiments do, and was off by 0.38 eV on average (76% of their mean size, or 3.7 decades in a rate at 250 °C), and rev-vdW-DF2 by 0.30 eV (59%). A second check judged r²SCAN+rVV10's mean errors by pass marks that we fixed beforehand. Its measurements are mostly of small molecules, and its desorptions mostly of weakly bound ones, near 200 K. The 55 free-energy barriers to desorption from metals were 22% off, mostly too high, which passes, but is no better than guessing one value for all (rev-vdW-DF2 was 30% off, mostly too low, and misses). Without Au and Ag r²SCAN+rVV10's error is 32%, which would miss. The 31 on bare oxides and graphite were 18% off, which passes (rev-vdW-DF2 was 29% off, and misses). The 20 prefactors of desorption were 1.5 decades off, mostly too high, which only just passes, but is no better than guessing one value for all. The 16 free-energy barriers to a first reaction on metals were 26% off, mostly too low, which misses (rev-vdW-DF2 was 26% off, mostly too low, and misses). The 14 free-energy barriers to a layer's decomposition on metals were 51% off, mostly too high, which misses, and is no better than guessing one value for all (rev-vdW-DF2 was 50% off, and misses). The worst was four times too high, in a perfect layer that left its fragments no free site, and 3 more layers gave no value. The 10 chances that a precursor reacts at a collision were 4.2 decades off, too high in 8, which misses, and is no better than guessing one value for all (rev-vdW-DF2 was 4.0 decades off, too high in 8, and misses). About half of those references are our estimates from the dose that saturates a face, whereas the calculation is for its best site. The 12 chances that H₂ or CH₄ reacts at a collision with a metal were 1.6 decades off, too high in 12, which passes (rev-vdW-DF2 was 1.0 decades off, too high in 10, and passes). The 43 full layers' densities were 27% off, which misses. On metals the outcome was right for 42 of 43 molecules that react on heating, and 18 of 27 that leave whole, which misses. Another 5 of its slowest cases hadn't ended. No rate was checked for a precursor of Mo, Ru or Hf, on a native oxide, or for any precursor on a layer. The Si₃N₄ slab isn't in its lowest form. The values here count from the slab as it was prepared, unless they say otherwise.", "definitions": "Energies are electronic ones, in eV, with no zero-point term. A binding energy, a top and a reaction energy count from the surface and the molecule apart, and are negative where they lie lower. A reaction's top is its highest saddle, or what stands in for one, and its products may lie higher still. Its barrier is that top above the whole molecule's bound state, as it's given. No barrier was searched between that state and the gas or a path's start, so the desorption barrier is taken as the binding's size. A reaction's values are those of the site where its path was followed, and its product may lie lower at another. A table of the fastest reaction's rates takes each method's own fastest at each temperature. But on a layer each reaction's way in from the gas was followed too, and gives the top where it's the harder step. A layer's loss counts from the intact layer, with any co-reactant apart. It's that of one of the better-held molecules, so a weaker one may go sooner, and the last ones later. A method that has no value for it is given r²SCAN+rVV10's in the fates. Those and the uptakes are a freshly dosed layer's, before any co-reactant. A star marks what is bound to the surface, and ·H a molecule or ligand that has taken up a hydrogen.", "rates": {"about": "Rates are by transition-state theory, from each named method's energies on r²SCAN+rVV10's structures, with a value for each temperature. The spread is the range of the methods' logarithms. rev-vdW-DF2 and optB88-vdW are close kin, so their agreement shows little. Gases are ideal, with their translation, rigid rotation, symmetry number and spin. Calculated vibrations are r²SCAN+rVV10's harmonic ones, of the whole molecule and of the surface's light atoms that it engages. A small imaginary one counts as real, and any under 50 cm⁻¹ is raised to that. Estimated vibrations come from a rule of ours, which turns a gas's rigid motions into soft vibrations and is fitted to calculated ones, so their prefactors are only typical ones. On 919 calculated states, most of them outside that fit, it misses the free energy's thermal part by 12% on average (about 13-fold in a rate at 280 °C), and by far more with bulky ligands, so it's shifted to match a like calculated state where there is one. For a bulky precursor that is bonded or reacting on an insulator's layer, that shift instead comes from fits of ours to how tightly its structure is held, made on about 4,000 calculated states. With each face left out in turn, they miss those states' thermal part by 5% on average (about threefold in a rate at 250 °C). They're less sure in the most crowded states, and at a top that is no saddle. On a conductor's layer the same fits are used, and are less sure, since they were made on insulators. They're corrected there by half of their mean miss on the clean face, for that precursor or else for others. Every site is taken to cover 0.2 nm², to match the calculated one, to ignore its neighbours and to trap each molecule that strikes it while it's empty. Desorption follows from that by detailed balance. “At once” marks a constant over kT/h, about 10¹³ s⁻¹, where this theory fails and no spread is given. A reaction's rate is how fast an unreacted site is converted for good, if that were its only reaction. A product can fall back until its by-product leaves, or until a further step uses it up, which is assumed to take a second. Only the time that a site spends unreacted is counted, so a rate can exceed that step's. A layer's group that leaves as a molecule counts as lost only once it's in the gas. An H atom that splits off an arriving molecule on a metal is assumed not to return. The rate includes the wait for a molecule, so it can't exceed the collisions, and methods that all reach that limit may still differ on the barrier. Tunnelling, other conformers and a weakly bound molecule's free gliding are left out, so the spread isn't the whole error. These are single steps on an ideal face, and not rates of growth.", "celsius": [150, 250, 350], "pressures_Pa": {"precursor": 10, "inhibitor": 100}}, "surfaces": {"TiN(100)": {"is": "bare TiN(100)", "work_function_eV": {"r²SCAN+rVV10": 2.79}}, "Si₃N₄": {"is": "amorphous Si₃N₄ with 4.3 NH₂ and 4.3 NH per nm²", "note": "This is one patch of 1.2 nm² of one glass, whose sites differ from each other and from other patches'. Its top has tetrahedra that share an edge, which may be unusually reactive.", "slab's_band_edges_from_the_vacuum_eV": {"r²SCAN+rVV10": {"highest_filled": -4.53, "lowest_empty": -0.76}, "HSE06-D3(BJ)": {"highest_filled": -5.15, "lowest_empty": -0.75}}}}, "precursor_on_the_clean_surfaces": {"TiN(100)": {"cell": "1.16 nm², 104 atoms before the gas, 3×3 k-points and 540 eV", "whole_molecule": {"held_by": "2 bonds between its C and the face's Ti and 3 bonds between its O and the face's Ti", "shortest_distances_Å": {"its C to the face's Ti": 2.13, "its O to the face's Ti": 2.13}, "its_most_stretched_bond": "C–O, by 8%", "bader_charge_of_the_bound_molecule_e": -1.15, "binding_energy_eV": {"r²SCAN+rVV10": -1.53, "rev-vdW-DF2": -1.04, "optB88-vdW": -1.26, "spread": "0.49 eV (32%)"}, "vibrations": "calculated", "desorption": {"log10_prefactor_per_second_at_250_C": 19.3, "log10_rate_constant_per_second": {"r²SCAN+rVV10": [5.1, 7.4], "rev-vdW-DF2": [7.6, 9.9, 11.4], "optB88-vdW": [5.0, 7.8, 9.6]}}}, "fastest_reaction_by_r²SCAN+rVV10_at_250_C": {"equation": "Ru(tmm)(CO)₃ → Ru(tmm)(CO)₂* + CO*", "doubts": ["Some of these results are doubtful; see the notes after them."], "sort": "scission of its Ru–CO bond", "lengths_at_its_top_Å": {"Ru–C, parting": 2.74}, "bader_charge_of_the_gas's_atoms_at_its_end_e": -1.15, "barrier_eV": {"r²SCAN+rVV10": 0.76, "rev-vdW-DF2": 0.74, "optB88-vdW": 0.69, "spread": "0.07 eV (9%)"}, "top_eV": {"r²SCAN+rVV10": -0.77, "rev-vdW-DF2": -0.3, "optB88-vdW": -0.57, "spread": "0.47 eV (61%)"}, "reaction_energy_eV": {"r²SCAN+rVV10": -1.75, "rev-vdW-DF2": -1.32, "optB88-vdW": -1.57, "spread": "0.43 eV (25%)"}, "vibrations": "calculated", "log10_prefactor_per_second_at_250_C": 13.1, "notes_on_the_results": {"doubts": ["By r²SCAN+rVV10 at 250 °C its product mostly falls back, so its rate rests on the assumed further step, and would be higher if that is quicker, as when its parts move apart on the metal or one of them desorbs.", "Its reaction energy is that of a lower form of the product, to which no way was calculated."]}}, "other_reactions": [{"equation": "Ru(tmm)(CO)₃ → RuC₇H₆O₃*, with new covalent bonds", "r²SCAN+rVV10": {"reaction_energy_eV": -1.32}, "notes_on_the_results": {"doubts": ["At 250 °C its product mostly falls back."]}}, {"equation": "Ru(tmm)(CO)₃ → C₇H₅O₃Ru* + H*, by C–H scission, with the H going to the face's N", "r²SCAN+rVV10": {"top_eV": 0.39, "reaction_energy_eV": 0.11}, "notes_on_the_results": {"doubts": ["At 250 °C its product mostly falls back."]}}]}, "Si₃N₄": {"cell": "1.16 nm², 105 atoms before the gas, 1×1 k-points and 540 eV", "whole_molecule": {"held_by": "no bond or hydrogen bond, going by distances", "shortest_distances_Å": {"its H to the face's N": 2.42}, "bader_charge_of_the_bound_molecule_e": -0.03, "binding_energy_eV": {"r²SCAN+rVV10": -0.68, "rev-vdW-DF2": -0.58, "optB88-vdW": -0.78, "HSE06-D3(BJ)": -0.76, "ωB97M-V": -0.72, "spread": "0.20 eV (29%)"}, "vibrations": "calculated", "desorption": {"log10_prefactor_per_second_at_250_C": 17.0, "log10_rate_constant_per_second": {"r²SCAN+rVV10": [10.3, 11.6, 12.4], "rev-vdW-DF2": [11.5, 12.6, "at once"], "optB88-vdW": [9.1, 10.6, 11.7], "HSE06-D3(BJ)": [9.3, 10.8, 11.8], "ωB97M-V": [9.8, 11.2, 12.1], "spread": [2.4, 2.0, null]}}}, "fastest_reaction_by_r²SCAN+rVV10_at_250_C": {"equation": "Ru(tmm)(CO)₃ → Ru(tmm)(CO)₂* + CO", "sort": "loss of its CO to the gas", "lengths_at_its_top_Å": {"Ru–C, parting": 2.59, "Ru–N, forming": 2.79}, "barrier_eV": {"r²SCAN+rVV10": 1.6, "rev-vdW-DF2": 1.56, "HSE06-D3(BJ)": 1.6, "ωB97M-V": 1.57}, "top_eV": {"r²SCAN+rVV10": 0.92, "rev-vdW-DF2": 0.98, "optB88-vdW": 0.71, "HSE06-D3(BJ)": 0.84, "ωB97M-V": 0.85, "spread": "0.27 eV (29%)"}, "reaction_energy_with_the_by_product_in_the_gas_eV": {"r²SCAN+rVV10": 0.4, "rev-vdW-DF2": 0.5, "optB88-vdW": 0.27, "HSE06-D3(BJ)": 0.17, "ωB97M-V": 0.06, "spread": "0.44 eV (110%)"}, "desorption_barrier_of_the_by_product_eV": {"r²SCAN+rVV10": 0.23, "rev-vdW-DF2": 0.2, "optB88-vdW": 0.27, "HSE06-D3(BJ)": 0.23, "ωB97M-V": 0.22, "spread": "0.07 eV (30%)"}, "vibrations": "calculated", "log10_prefactor_per_second_at_250_C": 13.0}, "other_reactions": [{"equation": "N–H* + Ru(tmm)(CO)₃ → N–Ru(CO)₃(tmm·H)*", "doubts": ["Some of these results are doubtful; see the notes after them."], "r²SCAN+rVV10": {"reaction_energy_eV": -0.41}, "notes_on_the_results": {"doubts": ["At 250 °C its product mostly falls back.", "Its saddle is very loose, or another motion's.", "Its reaction energy is that of a lower form of the product, to which no way was calculated."]}}, {"equation": "Ru(tmm)(CO)₃ → RuC₇H₆O₃(NH₂)*, with what it took from the face in brackets", "r²SCAN+rVV10": {"top_eV": 0.96, "reaction_energy_eV": -0.61}}]}}, "inhibitor_on_the_clean_surfaces": {"TiN(100)": {"cell": "1.16 nm², 104 atoms before the gas, 3×3 k-points and 540 eV", "doubts": ["Some of these results are doubtful; see the notes after them."], "whole_molecule": {"held_by": "1 bond between its Si and the face's N, 3 bonds between its O and the face's Ti and 1 bond between its N and the face's Ti", "shortest_distances_Å": {"its Si to the face's N": 1.77, "its O to the face's Ti": 2.08, "its N to the face's Ti": 2.37}, "its_most_stretched_bond": "Si–O, by 13%", "bader_charge_of_the_bound_molecule_e": -0.06, "binding_energy_eV": {"r²SCAN+rVV10": -2.99, "rev-vdW-DF2": -2.52, "optB88-vdW": -2.8, "spread": "0.47 eV (16%)"}, "vibrations": "calculated", "desorption": {"log10_prefactor_per_second_at_250_C": 22.8, "log10_rate_constant_per_second": {"r²SCAN+rVV10": [-12.0, -5.3, -0.8], "rev-vdW-DF2": [-6.4, -0.8, 3.0], "optB88-vdW": [-9.7, 0.7]}}}, "fastest_reaction_by_r²SCAN+rVV10_at_250_C": {"equation": "APTES → C₉H₂₂NO₃Si* + H*, by N–H scission, with the H going to the face's N", "doubts": ["Some of these results are doubtful; see the notes after them."], "sort": "scission of its N–H bond at the face's N", "lengths_at_its_top_Å": {"N–H, parting": 1.47, "H–N, forming": 1.17}, "bader_charge_of_the_gas's_atoms_at_its_end_e": -0.3, "vibrations": "calculated and estimated", "log10_prefactor_per_second_at_250_C": 14.6, "notes_on_the_results": {"doubts": ["By r²SCAN+rVV10 at 250 °C its H could return within a second, so its rate holds only if that H is carried off.", "Its product is only a shoulder just past the saddle, and no settled form of it was found.", "On its path the molecule comes near its periodic image, so the values include that contact."]}}, "other_reactions": [{"equation": "APTES → Si(OEt)₂(C₃H₈N)* + OEt*", "doubts": ["Some of these results are doubtful; see the notes after them."], "notes_on_the_results": {"doubts": ["At 250 °C its product mostly falls back.", "Its product is only a shoulder just past the saddle, and no settled form of it was found.", "On its path the molecule comes near its periodic image, so the values include that contact."]}}, {"equation": "APTES → C₉H₂₂NO₃Si* + H*, by C–H scission, with the H going to the face's N", "doubts": ["Some of these results are doubtful; see the notes after them."], "notes_on_the_results": {"doubts": ["At 250 °C its product mostly falls back.", "On its path the molecule comes near its periodic image, so the values include that contact."]}}], "notes_on_the_results": {"doubts": ["The bound molecule comes within 2.7 Å of its periodic image, so its energy includes that contact."]}}, "Si₃N₄": {"cell": "1.16 nm², 105 atoms before the gas, 1×1 k-points and 540 eV", "doubts": ["Some of these results are doubtful; see the notes after them."], "whole_molecule": {"held_by": "1 bond between its N and the face's Si, 1 hydrogen bond between its H and the face's N and 2 hydrogen bonds between its O and the face's H", "shortest_distances_Å": {"its N to the face's Si": 2.04, "its H to the face's N": 1.91, "its O to the face's H": 2.04}, "bader_charge_of_the_bound_molecule_e": -0.02, "binding_energy_eV": {"r²SCAN+rVV10": -1.37, "rev-vdW-DF2": -1.25, "optB88-vdW": -1.55, "HSE06-D3(BJ)": -1.45, "ωB97M-V": -1.42, "spread": "0.30 eV (22%)"}, "vibrations": "calculated", "desorption": {"log10_prefactor_per_second_at_250_C": 20.7, "log10_rate_constant_per_second": {"r²SCAN+rVV10": [5.8, 8.7, 10.6], "rev-vdW-DF2": [7.2, 9.8, 11.5], "optB88-vdW": [6.9, 9.1], "HSE06-D3(BJ)": [4.8, 7.9, 9.9], "ωB97M-V": [5.2, 8.1, 10.1]}}}, "fastest_reaction_by_r²SCAN+rVV10_at_250_C": {"equation": "APTES → SiC₉H₂₃NO₃*, with new covalent bonds, with further changes of bonds", "doubts": ["Some of these results are doubtful; see the notes after them."], "sort": "a reaction in which the face's N–Si bond parts", "lengths_at_its_top_Å": {"N–Si, parting": 2.45, "N–Si, forming": 2.3}, "bader_charge_of_the_gas's_atoms_at_its_end_e": 0.0, "vibrations": "calculated", "log10_prefactor_per_second_at_250_C": 14.5, "notes_on_the_results": {"doubts": ["Bonds other than its own changed too, and the energies include that.", "Its reaction energy is that of a lower form of the product, to which no way was calculated."]}}, "other_reactions": [{"equation": "APTES → C₉H₂₂NO₃Si* + H*, by N–H scission, opening one of the face's Si–N bonds", "doubts": ["Some of these results are doubtful; see the notes after them."], "notes_on_the_results": {"doubts": ["At 250 °C its product mostly falls back.", "On its path the molecule comes near its periodic image, so the values include that contact.", "Its reaction energy is that of a lower form of the product, to which no way was calculated."]}}, {"equation": "N–H* + APTES → N–Si(OEt)₂(C₃H₈N)* + EtOH", "doubts": ["Some of these results are doubtful; see the notes after them."], "r²SCAN+rVV10": {"reaction_energy_with_the_by_product_in_the_gas_eV": 0.1, "the_same_with_the_product_settled_to_a_lower_form_which_the_rates_do_not_use_eV": -0.16}, "notes_on_the_results": {"doubts": ["Its saddle is DFT's version of a proposed path's top, and wasn't joined to the reactants and the product, so a higher one may lie on the way."]}}, {"equation": "NH₂* + APTES → C₉H₂₂NO₃Si* + NH₃", "doubts": ["Some of these results are doubtful; see the notes after them."], "r²SCAN+rVV10": {"reaction_energy_with_the_by_product_in_the_gas_eV": -0.78}, "notes_on_the_results": {"doubts": ["On its path the molecule comes near its periodic image, so the values include that contact."]}}], "notes_on_the_results": {"doubts": ["The bound molecule comes within 2.4 Å of its periodic image, so its energy includes that contact."]}}}, "inhibitor_layers": {"TiN(100)": {"form": "a layer of whole APTES molecules (APTES → APTES*)", "doubts": ["Some of these results are doubtful; see the notes after them."], "molecules_in_the_cell": 2, "molecules_per_nm2": 1.1, "height_Å": 4.2, "bonds_to_the_face": {"N–Ti": {"for_each_molecule": 1.0, "mean_Å": 2.33}, "Si–N": {"for_each_molecule": 1.0, "mean_Å": 1.76}, "O–Ti": {"for_each_molecule": 3.0, "mean_Å": 2.17}}, "share_of_the_face_hidden_from_above": 0.85, "widest_opening_from_above_Å": 2.4, "widest_opening_with_one_missing_Å": 7.1, "energy_of_adding_the_first_eV": {"r²SCAN+rVV10": -3.1, "rev-vdW-DF2": -2.64, "optB88-vdW": -2.91, "spread": "0.46 eV (15%)"}, "notes_on_the_results": {"doubts": ["The program warned of the cell with 3 molecules (density in vacuum)."]}}, "Si₃N₄": {"form": "a layer of SiC₉H₂₂NO₃ and H from APTES, held by N–Si bonds, in which each molecule has opened one of the face's own bonds (APTES → SiC₉H₂₂NO₃* + H*)", "doubts": ["Some of these results are doubtful; see the notes after them."], "molecules_in_the_cell": 2, "height_Å": 8.4, "bonds_to_the_face": {"N–Si": {"for_each_molecule": 1.0, "mean_Å": 1.72}}, "share_of_the_face_hidden_from_above": 0.8, "widest_opening_from_above_Å": 3.4, "widest_opening_with_one_missing_Å": 6.3, "face's_protons_left_in_the_cell": {"N–H": 17}, "energy_of_adding_the_first_eV": {"r²SCAN+rVV10": -1.66, "rev-vdW-DF2": -1.39, "optB88-vdW": -1.68, "HSE06-D3(BJ)": -1.72, "ωB97M-V": -1.71, "spread": "0.33 eV (20%)"}, "loss_by_heat": {"equation": "C₉H₂₂NO₃Si* → C₉H₂₀O₃Si + NH₂*", "doubts": ["Some of these results are doubtful; see the notes after them."], "top_eV": {"r²SCAN+rVV10": 2.88, "rev-vdW-DF2": 2.73, "optB88-vdW": 2.79, "HSE06-D3(BJ)": 2.88, "ωB97M-V": 3.01, "spread": "0.28 eV (10%)"}, "reaction_energy_with_the_by_product_in_the_gas_eV": {"r²SCAN+rVV10": 1.59, "rev-vdW-DF2": 1.47, "optB88-vdW": 1.93, "HSE06-D3(BJ)": 1.73, "ωB97M-V": 1.78, "spread": "0.46 eV (29%)"}, "vibrations": "calculated", "log10_rate_per_molecule_per_second": {"r²SCAN+rVV10": [-20.1, -13.9, -9.6], "rev-vdW-DF2": [-18.4, -12.5, -8.4], "optB88-vdW": [-19.0, -13.0, -8.9], "HSE06-D3(BJ)": [-20.1, -13.9, -9.7], "ωB97M-V": [-21.6, -15.1, -10.7], "spread": [3.2, 2.6, 2.3]}, "notes_on_the_results": {"doubts": ["On its path the molecule comes near its periodic image, so the values include that contact."]}}, "notes_on_the_results": {"doubts": ["By r²SCAN+rVV10 this form wouldn't be taken up in 100 s at 100 Pa and then stay for a second, between 100 and 300 °C, so the layer may not form.", "Its first molecule's energy is -1.66 eV in r²SCAN+rVV10, where the separate calculation of its reactions on the clean face gave -1.22, at another site or in another pose or cell."]}}}, "precursor_on_a_full_layer": {"TiN(100)": {"cell": "1.78 nm², with 234 atoms in the slab and its layer, 2×2 k-points and a cutoff of 540 eV", "not_searched": ["The clean face's reaction Ru(tmm)(CO)₃ → C₇H₅O₃Ru* + H*, by C–H scission, with the H going to the face's N wasn't searched here.", "The clean face's reaction Ru(tmm)(CO)₃ → RuC₇H₆O₃*, with new covalent bonds wasn't searched here."], "whole_molecule": {"held_by": "no bond or hydrogen bond, going by distances", "shortest_distances_Å": {"its C to an inhibitor's H": 2.51}, "bader_charge_of_the_bound_molecule_e": -0.15, "binding_energy_eV": {"r²SCAN+rVV10": -0.55, "rev-vdW-DF2": -0.42, "optB88-vdW": -0.67, "spread": "0.25 eV (45%)"}, "vibrations": "estimated", "desorption": {"log10_rate_constant_per_second": {"r²SCAN+rVV10": [12.3, "at once", "at once"], "rev-vdW-DF2": ["at once", "at once", "at once"], "optB88-vdW": [10.9, 12.2, 13.0]}}}, "fastest_reaction_by_r²SCAN+rVV10_at_250_C": {"equation": "Ru(tmm)(CO)₃ → Ru(tmm)(CO)₂* + CO*", "doubts": ["Some of these results are doubtful; see the notes after them."], "sort": "scission of its Ru–CO bond", "lengths_at_its_top_Å": {"Ru–C, parting": 3.44}, "barrier_eV": {"r²SCAN+rVV10": 1.19, "rev-vdW-DF2": 1.32, "optB88-vdW": 1.21, "spread": "0.13 eV (11%)"}, "reaction_energy_eV": {"r²SCAN+rVV10": 0.16, "rev-vdW-DF2": 0.4, "optB88-vdW": 0.06, "spread": "0.34 eV (212%)"}, "vibrations": "estimated", "log10_prefactor_per_second_at_250_C": 12.8, "notes_on_the_results": {"doubts": ["By r²SCAN+rVV10 at 250 °C its product mostly falls back, so its rate rests on the assumed further step, and would be higher if that is quicker."]}}}, "Si₃N₄": {"note": "These take the layer as given, though r²SCAN+rVV10 doesn't show it to stay at 150 or 250 or 350 °C.", "cell": "1.16 nm², with 179 atoms in the slab and its layer, 1×1 k-points and a cutoff of 540 eV", "not_searched": ["The clean face's reaction Ru(tmm)(CO)₃ → RuC₇H₆O₃(NH₂)*, with what it took from the face in brackets wasn't searched here."], "whole_molecule": {"held_by": "no bond or hydrogen bond, going by distances", "shortest_distances_Å": {"its H to an inhibitor's O": 2.2}, "height_of_its_Ru_above_the_undisturbed_layer's_highest_heavy_atom_Å": -2.9, "bader_charge_of_the_bound_molecule_e": -0.03, "binding_energy_eV": {"r²SCAN+rVV10": -0.77, "rev-vdW-DF2": -0.69, "optB88-vdW": -1.01, "HSE06-D3(BJ)": -0.76, "ωB97M-V": -0.82, "spread": "0.32 eV (42%)"}, "vibrations": "estimated", "desorption": {"log10_prefactor_per_second_at_250_C": 17.6, "log10_rate_constant_per_second": {"r²SCAN+rVV10": [9.7, 11.2, 12.2], "rev-vdW-DF2": [10.7, 12.0, 12.9], "optB88-vdW": [6.9, 9.0, 10.3], "HSE06-D3(BJ)": [9.9, 11.4, 12.3], "ωB97M-V": [9.1, 10.7, 11.8], "spread": [3.8, 3.0, 2.6]}}}, "other_reactions": [{"equation": "[C₉H₂₂NO₃Si]* + Ru(tmm)(CO)₃ → [C₉H₂₂NO₃Si]Ru(tmm)(CO)₂* + CO, where the inhibitor's group is in square brackets", "doubts": ["Some of these results are doubtful; see the notes after them."], "r²SCAN+rVV10": {"reaction_energy_with_the_by_product_in_the_gas_eV": 1.03}, "notes_on_the_results": {"doubts": ["Its saddle wasn't followed down to the reactants and the products.", "The search met a form of the layer that lies 0.24 eV below the one that it was given, and its energies count from that."]}}], "notes_on_the_results": {"doubts": ["The search met a form of the layer that lies 0.24 eV below the one that it was given, and its energies count from that."]}}}, "precursor_on_a_layer_with_one_molecule_missing": {"TiN(100)": {"cell": "1.78 nm², with 197 atoms in the slab and its layer, 2×2 k-points and a cutoff of 540 eV", "whole_molecule": {"held_by": "bonding of its C to the face's Ti and bonding of its O to the face's Ti", "shortest_distances_Å": {"its O to the face's Ti": 2.18, "its C to the face's Ti": 2.13}, "height_of_its_Ru_above_the_undisturbed_layer's_highest_heavy_atom_Å": -0.1, "bader_charge_of_the_bound_molecule_e": -1.28, "binding_energy_eV": {"r²SCAN+rVV10": -1.82, "rev-vdW-DF2": -1.3, "optB88-vdW": -1.6, "spread": "0.52 eV (29%)"}, "vibrations": "estimated", "desorption": {"log10_prefactor_per_second_at_250_C": 18.6, "log10_rate_constant_per_second": {"r²SCAN+rVV10": [-2.2, 4.5], "rev-vdW-DF2": [4.1, 6.9, 8.8], "optB88-vdW": [0.5, 4.0, 6.3]}}}, "reactions": "No further reaction was searched, since in the learned potential the precursor reacts freely with the face itself. The products of scission of its Ru–CO bond didn't keep their bonds as DFT relaxed them."}, "Si₃N₄": {"note": "These take the layer as given, though r²SCAN+rVV10 doesn't show it to stay at 150 or 250 or 350 °C.", "cell": "1.16 nm², with 142 atoms in the slab and its layer, 1×1 k-points and a cutoff of 540 eV", "not_searched": ["The clean face's reaction Ru(tmm)(CO)₃ → RuC₇H₆O₃(NH₂)*, with what it took from the face in brackets wasn't searched here."], "whole_molecule": {"held_by": "no bond or hydrogen bond, going by distances", "shortest_distances_Å": {"its O to the face's H": 2.31}, "bader_charge_of_the_bound_molecule_e": -0.02, "binding_energy_eV": {"r²SCAN+rVV10": -0.84, "rev-vdW-DF2": -0.72, "optB88-vdW": -1.06, "HSE06-D3(BJ)": -0.89, "ωB97M-V": -0.91, "spread": "0.34 eV (40%)"}, "vibrations": "estimated", "desorption": {"log10_prefactor_per_second_at_250_C": 17.6, "log10_rate_constant_per_second": {"r²SCAN+rVV10": [8.8, 10.5, 11.6], "rev-vdW-DF2": [10.3, 11.7, 12.6], "optB88-vdW": [6.3, 8.4, 9.9], "HSE06-D3(BJ)": [8.3, 10.1, 11.3], "ωB97M-V": [8.0, 9.8, 11.1], "spread": [4.0, 3.3, 2.7]}}}, "fastest_reaction_by_r²SCAN+rVV10_at_250_C": {"equation": "Ru(tmm)(CO)₃ → Ru(tmm)(CO)₂* + CO", "doubts": ["Some of these results are doubtful; see the notes after them."], "sort": "loss of its CO to the gas", "lengths_at_its_top_Å": {"Ru–C, parting": 2.63, "Ru–N, forming": 2.9}, "barrier_eV": {"r²SCAN+rVV10": 1.68, "rev-vdW-DF2": 1.64, "optB88-vdW": 1.58, "HSE06-D3(BJ)": 1.74, "ωB97M-V": 1.63, "spread": "0.16 eV (10%)"}, "reaction_energy_with_the_by_product_in_the_gas_eV": {"r²SCAN+rVV10": 0.37, "rev-vdW-DF2": 0.45, "optB88-vdW": 0.13, "HSE06-D3(BJ)": 0.26, "ωB97M-V": 0.06, "spread": "0.39 eV (105%)"}, "desorption_barrier_of_the_by_product_eV": {"r²SCAN+rVV10": 0.23, "rev-vdW-DF2": 0.18, "optB88-vdW": 0.28, "HSE06-D3(BJ)": 0.21, "ωB97M-V": 0.24, "spread": "0.10 eV (43%)"}, "vibrations": "calculated and estimated", "log10_prefactor_per_second_at_250_C": 13.3, "notes_on_the_results": {"doubts": ["Its saddle wasn't followed down to the reactants and the products."]}}, "log10_rate_of_the_fastest_reaction_per_site_per_second": {"r²SCAN+rVV10": [-11.1, -9.0, -7.6], "rev-vdW-DF2": [-11.9, -9.7, -8.2], "optB88-vdW": [-7.2, -5.9, -5.0], "HSE06-D3(BJ)": [-11.2, -9.1, -7.7], "ωB97M-V": [-9.6, -7.8, -6.6], "spread": [4.7, 3.8, 3.2]}, "other_reactions": [{"equation": "[C₉H₂₂NO₃Si]* + Ru(tmm)(CO)₃ → [C₉H₂₂NO₃Si]Ru(tmm)(CO)₂* + CO, where the inhibitor's group is in square brackets", "doubts": ["Its by-product was started where a simple model of dispersion holds it well, so it may bind more strongly elsewhere on the surface."], "r²SCAN+rVV10": {"reaction_energy_with_the_by_product_in_the_gas_eV": 0.94}}]}}, "comparison": {"about": "These are calculated steps on ideal slabs, and no forecast of whether or where a film grows, even where the methods agree. A rule that we built on such steps called 22 of 50 published cases of selective deposition rightly (44%), where always saying “no selectivity” gets 25. What follows comes from the same states as the rates above. The precursor's uptake is how often an empty site gains it for at least a second. Where the bound molecule stays that long, every collision is assumed to count, less any that a calculated saddle before that state turns back. Otherwise it's the collisions times the chance of its likeliest reaction that leaves its central atom there. It has a range where a product can fall back or carry that atom off, or where the whole molecule, if it ignored its neighbours, would fill most sites but leaves within a second, as the further step that uses that state up takes a second or no time. Where r²SCAN+rVV10 has a by-product leave within that second, its calculated exit is the further step, and gives no range. By our own criterion the inhibitor stays where a lone molecule takes the layer's form within 100 s at 100 Pa, and then can't return to the gas within a second. A form that loses an H to a metal, or an acidic one to a bare metallic nitride's N or a metal's adsorbed O (whose hop to the metal is assumed), stays instead unless it's over 0.2 eV uphill in free energy, with that H adsorbed or gone as H₂ at 0.1 Pa, and always where we lack the H's energy. The layer is then taken to be complete, unless heat removes one of its molecules, or takes one over the top of a scission on a metal (other than a β hydrogen's), within a second, which may only thin it, and the precursor then has no rate. Nor has it where a form that wouldn't last crosses such a top, or loses one of two fragments other than H, sooner than it returns to the gas. Otherwise, where no form stays the surface is taken to be clean, though a few molecules may still break there, and where only another form does, whose layer wasn't calculated, the precursor has no rate. A layer is full by our own cut-off on what a further molecule gains, and a missing molecule's site is as it was before the inhibitor came. Further bonds, cross-links and reactions of a molecule's leftover ligands are left out, and only a few sorts of loss were searched. A form that has given off a by-product is assumed not to return, though on a hydroxylated oxide it might, by taking a neighbouring OH's proton.", "the_inhibitor's_fate": {"TiN(100)": {"r²SCAN+rVV10": ["stays", "stays", "stays"], "rev-vdW-DF2": ["stays", "stays", "stays in another form"], "optB88-vdW": ["stays", "stays", "stays in another form"]}, "Si₃N₄": {"r²SCAN+rVV10": ["doesn't stay by the paths that were found", "has no known fate (its layer's energies and a lone molecule's disagree)", "doesn't stay"], "rev-vdW-DF2": ["doesn't stay by the paths that were found", "doesn't stay by the paths that were found", "doesn't stay"], "optB88-vdW": ["has no known fate (its layer's energies and a lone molecule's disagree)", "has no known fate (its layer's energies and a lone molecule's disagree)", "doesn't stay"], "HSE06-D3(BJ)": ["stays", "has no known fate (its layer's energies and a lone molecule's disagree)", "doesn't stay"], "ωB97M-V": ["doesn't stay by the paths that were found", "doesn't stay by the paths that were found", "doesn't stay"]}}, "log10_of_the_precursor's_uptake_on_TiN(100)_over_that_on_Si₃N₄": {"without the inhibitor": {"r²SCAN+rVV10": ["9.8 to 14.6", "7.6 to 13.8", "4.3 to 12.1"], "rev-vdW-DF2": ["6.8 to 14.6", "3.6 to 12.0", "0.9 to 9.7"], "optB88-vdW": ["6.6 to 12.8", "3.6 to 11.2", "0.9 to 9.0"], "spread": [3.2, 4.0, 3.4]}}, "at_250_C": {"the inhibitor": "By r²SCAN+rVV10, on TiN(100) the inhibitor stays, and on Si₃N₄ it has no known fate (its layer's energies and a lone molecule's disagree). On TiN(100) a lone molecule also reacts with the face, which this layer of whole molecules leaves out. On TiN(100) each of its molecules keeps a reactive group on its Si, whose further reactions are left out. On TiN(100) no rate is given for the layer's loss by H₂. On Si₃N₄ the inhibitor would react in about 10^3.4 s, so a longer dose or a slightly lower barrier would leave some of it. By rev-vdW-DF2 and ωB97M-V, on Si₃N₄ it doesn't stay by the paths that were found.", "without the inhibitor": "By r²SCAN+rVV10, on TiN(100) the precursor is taken up by reacting (Ru(tmm)(CO)₃ → Ru(tmm)(CO)₂* + CO*), at about 10^3 s⁻¹, or at about 10^4 s⁻¹ if the product of another path (Ru(tmm)(CO)₃ → RuC₇H₆O₃*, with new covalent bonds), which can fall back, is used up at once. On Si₃N₄ the precursor is taken up by reacting (Ru(tmm)(CO)₃ → Ru(tmm)(CO)₂* + CO), at about 10^-10 s⁻¹, or at about 10^-5 s⁻¹ if the product of another path (N–H* + Ru(tmm)(CO)₃ → N–Ru(CO)₃(tmm·H)*), which can fall back, is used up at once. Its calculated uptake is at least tenfold faster on TiN(100) by all 3 methods."}}, "run_times": {"about": "Measured hours of all the calculations that this pair draws on, most of which other records share. A card is a GPU.", "programs": ["dft", "dft", "PET-MAD-S 1.6.0", "dft-python", "simple-dftd3 1.7"], "r²SCAN+rVV10": {"core_hours": 1771.7}, "rev-vdW-DF2": {"core_hours": 172.48}, "optB88-vdW": {"core_hours": 190.29}, "HSE06-D3(BJ)": {"core_hours": 63.56, "card_hours": 0.07}, "ωB97M-V": {"core_hours": 239.74, "card_hours": 0.12}, "searches, and other runs": {"core_hours": 827.52, "card_hours": 0.35}}}